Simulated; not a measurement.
{"formula": "AgInO2", "space_group": "P6_3/mmc", "property": "Seebeck coefficient against doping and temperature", "of": {"carriers": "holes"}, "method": {"name": "Boltzmann equation at a constant relaxation time, on HSE06's bands with spin–orbit coupling, as our own script fitted them to its levels and r²SCAN's", "program": "The DFT code and BoltzTraP2 26.3.1", "known_error": "In our tests on 16 doped crystals with gaps under 1 eV in r²SCAN, it missed 66 measured coefficients by 20 μV/K in the median, and nine in ten by under 70. Our checks add no k-points between the lines that a note describes, so a value can occasionally be off by several times what they show, above all where many bands cross near an edge, as in a supercell."}, "notes": ["Each mass is that of one parabolic band with as many holes and the same conductivity or Seebeck coefficient.", "The values without an axis are for grains of all orientations side by side.", "While one sign of carrier conducts, the coefficient depends on how the relaxation time changes with energy, and not on its length. The second set of values has scattering in proportion to the density of states, which in doped crystals missed measurements by more, nearly always falling short, and sometimes had the wrong sign.", "Doping only moves the Fermi level in the static crystal's bands, which is crude at 10²¹ per cm³. Phonon drag and polarons are left out, and whether the crystal can be so doped or so heated isn't calculated.", "The remaining notes are on the crystal's structure and ground state.", "r²SCAN puts Cu's and Ag's filled d levels too high, so such a compound's gap is typically 0.8 to 1.5 eV too narrow, and can close."], "caution": "Some of these results are doubtful; see the notes after them.", "structure": {"cell": {"a": 3.284, "c": 12.636}, "sites": [["Ag", "2c", "1/3", "2/3", 0.25], ["In", "2a", 0, 0, 0], ["O", "4f", "1/3", "2/3", 0.0851]], "relaxed_in": "r²SCAN", "starting_structure": "a calculated one from the Open Quantum Materials Database"}, "values": {"net_doping_per_cm3": [1e+18, 1e+19, 1e+20, 1e+21], "seebeck_coefficient_microvolt_per_K": {"300 K": [782, 583, 384, 183], "600 K": [825, 626, 428, 226], "900 K": [846, 648, 450, 248]}, "seebeck_coefficient_with_scattering_by_density_of_states_microvolt_per_K": {"300 K": [809, 611, 412, 209], "600 K": [848, 649, 450, 247], "900 K": [841, 671, 472, 270]}, "seebeck_coefficient_by_axis_microvolt_per_K": {"a": {"300 K": [781, 582, 384, 183], "600 K": [826, 628, 429, 228], "900 K": [849, 651, 453, 252]}, "c": {"300 K": [785, 586, 387, 185], "600 K": [822, 623, 424, 222], "900 K": [836, 638, 440, 237]}}, "conductivity_over_relaxation_time_1e18_per_ohm_m_s": {"300 K": [0.014, 0.14, 1.4, 14], "600 K": [0.015, 0.15, 1.5, 16], "900 K": [0.016, 0.16, 1.6, 16]}, "conductivity_over_relaxation_time_by_axis_1e18_per_ohm_m_s": {"a": {"300 K": [0.016, 0.16, 1.6, 16], "600 K": [0.017, 0.17, 1.7, 18], "900 K": [0.018, 0.18, 1.8, 19]}, "c": {"300 K": [0.01, 0.1, 1.0, 10], "600 K": [0.011, 0.11, 1.1, 11], "900 K": [0.011, 0.11, 1.1, 11]}}, "undoped_seebeck_coefficient_microvolt_per_K": {"900 K": -554}, "undoped_seebeck_coefficient_with_scattering_by_density_of_states_microvolt_per_K": {"900 K": -862}, "undoped_seebeck_coefficient_by_axis_microvolt_per_K": {"a": {"900 K": -464}, "c": {"900 K": -699}}, "undoped_conductivity_over_relaxation_time_1e18_per_ohm_m_s": {"900 K": 0.00068}, "undoped_conductivity_over_relaxation_time_by_axis_1e18_per_ohm_m_s": {"a": {"900 K": 0.00063}, "c": {"900 K": 0.00078}}, "undoped_carriers_of_each_sign_per_cm3": {"900 K": 7200000000000000.0}, "fermi_level_below_the_valence_band_top_eV": {"300 K": [-0.18, -0.12, -0.06, 0.01], "600 K": [-0.39, -0.27, -0.15, -0.02], "900 K": [-0.62, -0.44, -0.26, -0.06]}, "conductivity_mass_in_electron_masses": {"300 K": [2.0, 2.0, 2.0, 2.0], "600 K": [1.8, 1.8, 1.8, 1.8], "900 K": [1.8, 1.8, 1.8, 1.7]}, "seebeck_mass_in_electron_masses": {"300 K": [9.3, 9.3, 9.2, 8.3], "600 K": [6.5, 6.5, 6.5, 6.0], "900 K": [5.1, 5.1, 5.1, 4.8]}, "highest_power_factor_over_relaxation_time_1e10_W_per_m_K2_s": {"300 K": 48, "600 K": 80, "900 K": 100}, "doping_at_that_power_factor_per_cm3": {"300 K": 1e+21, "600 K": 1e+21, "900 K": 1e+21}, "seebeck_coefficient_at_that_power_factor_microvolt_per_K": {"300 K": 183, "600 K": 226, "900 K": 248}, "gap_of_these_bands_eV": 1.64}, "ground_state": {"method": "r²SCAN", "program": "dft", "energy_above_hull_meV_per_atom": 0, "magnetic_order": "none"}, "notes_on_the_results": {"notes": ["The bands are r²SCAN's, corrected by a fit to HSE06's own levels at 41 k-points. Near the edges the fit misses a point that is left out of it by about 1 meV, on average.", "The bands have a gap of 1.64 eV, against a gap of 0.74 eV in r²SCAN with spin–orbit coupling.", "The sums count the calculated bands' states within 1.2 eV of the band edges, with BoltzTraP2's limit on the Fermi function's argument (fd._FD_XMAX) set to 60. For the second set, our script finds the mean squared velocity at each energy in bins of 0.005 meV, on up to eight randomly shifted k-meshes.", "BoltzTraP2 interpolated the bands from 444 k-points that symmetry leaves distinct, and misses further points near the edges by about 1 meV. The crystal's lattice planes lie up to 12.6 Å apart, so each k-point near a band edge was put on a line of 12 across the zone, at right angles to those planes. As a check, the sums were repeated with lines of half as many, and with a Fourier series that is smoother from one line to the next, each time with other random shifts. That changes the given tables of Seebeck coefficients and conductivities by 3% or less, with a coefficient's size taken as at least 86 μV/K and at most 500.", "At 900 K and light doping, the undoped crystal's own electrons and holes shrink the second set's values. Those values then hang on the gap.", "The undoped values hang on the gap, and the coefficient above all on the assumption that electrons and holes have the same relaxation time. At 900 K they hold only for a perfect crystal, since a real one's defects can outnumber so few carriers. At 300 and 600 K so few carriers cross the gap that they aren't given.", "The highest power factor is sought among the dopings of 10¹⁷ to 10²¹ per cm³ that give the coefficient the carriers' own sign, and leave the Fermi level within 0.5 eV of the gap. At 300, 600 and 900 K it is still rising at one of those limits."]}, "run_times": {"this_property": ["r²SCAN+SOC single point with band energies, 3 runs (8 atoms, 243 k-points): from 8 s (bands at 32 k-points) to 16 s (bands at 119 k-points) on 16 vCPUs (AMD EPYC), summing to 37 s.", "r²SCAN+SOC single point with band energies, 2 runs (8 atoms, 243 k-points): 14 s (bands at 12 k-points) and 17 s (bands at 10 k-points) on 4 vCPUs (AMD EPYC).", "Gaussian-process model of a hybrid's correction to the bands, 3 runs: 2 s each on 4 vCPUs (AMD EPYC), summing to 6 s.", "HSE06+SOC single point with band energies, 2 runs (8 atoms, 50 k-points, light settings): 50 s (bands at 18 k-points) and 58 s (bands at 13 k-points) on 16 vCPUs (AMD EPYC).", "r²SCAN+SOC single point with band energies, 2 runs (8 atoms, 243 k-points): 14 s (bands at 112 k-points) and 26 s (bands at 113 k-points) on 16 vCPUs (Intel Xeon).", "BoltzTraP2, band interpolation and Boltzmann transport, 3 runs (8 atoms, 6 bands): from 11 s (390 irreducible k-points) to 12 s (444 irreducible k-points) on 4 vCPUs (AMD EPYC), summing to 35 s.", "Together these used 54 vCPU-minutes."]}}